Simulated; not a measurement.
{"formula": "RbSb", "space_group": "P2_12_12_1", "property": "relaxed structure and ground state", "method": {"name": "PBEsol", "program": "dft", "in_general": "The crystal is relaxed with density functional theory in a plane-wave PAW code, using PBEsol, a GGA functional, with spin. DFT starts from a learned potential's guess (PET-MAD or PET-OMat) where that lies near the starting structure, and from the starting structure too where the guess goes far. A few collinear magnetic orders are tried wherever a moment survives, and the relaxation keeps the starting symmetry unless such an order lowers it. All this is at 0 K, for perfectly ordered crystals, without zero-point energy, spin–orbit coupling, a Hubbard U or long-range dispersion forces."}, "values": {"volume_Å3_per_atom": 41.81, "density_g_per_cm3": 4.12, "formation_energy_eV_per_atom": -0.417, "band_gap_eV": 0.57, "least_direct_gap_eV": 0.57, "magnetic_order": "none"}, "structure": {"cell": {"a": 7.198, "b": 7.296, "c": 12.737}, "sites": [["Rb", "4a", 0.0935, 0.1, 0.4188], ["Rb", "4a", 0.1718, 0.3467, 0.7888], ["Sb", "4a", 0.0903, 0.554, 0.535], ["Sb", "4a", 0.1725, 0.1705, 0.1204]], "relaxed_in": "PBEsol", "starting_structure": "a measured one from the Crystallography Open Database", "before_relaxation": {"space_group": "P2_12_12_1", "cell": {"a": 7.197, "b": 7.315, "c": 12.815}, "sites": [["Rb", "4a", 0.0926, 0.1028, 0.4169], ["Rb", "4a", 0.1744, 0.3443, 0.7866], ["Sb", "4a", 0.0897, 0.5551, 0.5341], ["Sb", "4a", 0.174, 0.1701, 0.1194]]}}, "measured": ["Measured at an unlisted temperature: a = 7.197 Å, b = 7.315 Å and c = 12.815 Å (Zeitschrift für Naturforschung B 34, 1678, 1979; COD 7221396). The relaxed volume is 0.8% smaller. In the measured cell, the relaxed fractional coordinates put every atom within 0.04 Å of its measured place."], "notes_on_the_results": {"notes": ["Relaxed RbSb: space group P2_12_12_1, 16 atoms in the primitive cell, 41.81 Å³ per atom, 4.12 g/cm³", "Neighbours: Rb1 has 7 Sb at 3.63 to 4.25 Å and 6 Rb (2 at 4.03 to 4.04 and 4 at 4.57 to 4.69 Å) [1 more Sb at 4.61 Å]. Rb2 has 8 Sb (5 at 3.62 to 3.79 and 3 at 4.27 to 4.48 Å) and 6 Rb at 4.03 to 4.68 Å. Sb1 has 2 Sb at 2.85 and 2.87 Å (117° apart) and 6 Rb at 3.62 to 3.84 Å [1 more Rb at 4.25 Å]. Sb2 has 2 Sb at 2.85 and 2.87 Å (110° apart) and 9 Rb at 3.65 to 4.61 Å.", "Formation energy: −0.417 eV per atom, from bcc Rb (space group Im-3m) and rhombohedral Sb (space group R-3m).", "Magnetism: no moments survive from a start with parallel spins.", "Band gap (PBEsol): 0.57 eV, direct, at Γ."]}, "run_times": {"this_calculation": ["PBEsol single point (16 atoms, 18 k-points, spin-polarised): 39 s on 4 vCPUs (Intel Xeon).", "PBEsol relaxation, 2 runs (16 atoms): 9 s (72 k-points, 2 steps) and 19 s (36 k-points, 6 steps) on 16 vCPUs.", "PBEsol single point with band energies (16 atoms, 36 k-points, bands at 72 k-points): 73 s on 16 vCPUs (Intel Xeon).", "PBEsol single point with band energies (16 atoms, 36 k-points, bands at 4 k-points): 34 s on 4 vCPUs (Intel Xeon).", "Together these used 32 vCPU-minutes."]}}